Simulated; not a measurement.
{"formula": "Gd3BiO3", "space_group": "C2/m", "property": "vacancy", "of": {"defect": "Gd vacancy", "site": ["Gd", "4i", 0.1292, 0, 0.9024], "charge": 0}, "method": {"name": "r²SCAN supercell, relaxed in a fixed cell", "program": "dft", "known_error": "In 25 pure metals the vacancy's energy was 0.3 eV from the measured one on average and up to 1.1 eV off, and five vacancies other than O's in compounds with a gap were 0.2 to 1.1 eV too low; no alloy or metallic compound was checked, and of magnetic compounds only two oxides, whose O vacancies were 0.3 and 0.9 eV too high."}, "notes": ["It is in an antiferromagnetic supercell of 84 atoms that repeats every 11.9 Å.", "In the compound the chemical potential of Gd is at most its element's, and wherever it is lower, the vacancy costs less by as much.", "Only the neutral defect was calculated, though in a crystal with a gap a charged one may cost less.", "An element's sites are numbered in the order in which the structure lists them.", "The values leave out spin–orbit coupling.", "The remaining notes are on the crystal's structure and ground state.", "r²SCAN can choose the wrong magnetic order, or give one to a crystal that really has none."], "caution": "Some of these results are doubtful; see the notes after them.", "structure": {"cell": {"a": 13.318, "b": 3.954, "c": 11.894, "beta": 118.65}, "sites": [["Gd", "4i", 0.1212, 0, 0.4404], ["Gd", "4i", 0.1292, 0, 0.9024], ["Gd", "4i", 0.3472, 0, 0.7953], ["Bi", "4i", 0.3797, 0, 0.3194], ["O", "4i", 0.0625, 0, 0.1957], ["O", "4i", 0.3105, 0, 0.5912], ["O", "4i", 0.3391, 0, 0.9874]], "relaxed_in": "r²SCAN", "starting_structure": "a calculated one from the Materials Project"}, "values": {"formation_energy_with_its_atom_put_in_its_element_eV": 2.43, "the_same_with_no_atom_moved_eV": 5.2, "element_as": "ferromagnetic hcp Gd (space group P6_3/mmc)", "change_of_net_moment_muB": null}, "ground_state": {"method": "r²SCAN", "program": "dft", "energy_above_hull_meV_per_atom": 8, "magnetic_order": "antiferromagnetic"}, "notes_on_the_results": {"notes": ["Of the sites that DFT relaxed, the cheapest is Gd2. In the unrelaxed cell, electrons or holes crowd the bands, for which our own rough estimate has taken 0.41 eV off. Without such corrections, relaxing gains 3.08 eV.", "Relaxing moves the nearest atoms: 4 O by 0.28 to 0.91 Å outwards. The distances that shorten by 0.4 Å or more, to under 3.6 Å, are 1 Gd–O from 3.71 to 2.44 Å, 1 Bi–Bi from 3.95 to 3.43 Å, 2 O–O from 3.44 to 2.94 Å and 1 O–O from 4.15 to 3.29 Å.", "It has a net moment of 7.00 μB. This cell's electrons don't divide between the spins in whole numbers, as a lone defect's would, so its moment is unsure. The crystal's gap in r²SCAN is 0.58 eV, and the vacancy leaves 3.0 holes in the valence band or near it. Electrons or holes crowd the band of so small a cell, and an estimate of that, 0.07 eV, has been taken off the energy.", "Many real oxides, nitrides and halides trap a hole on one or two anions beside a cation's vacancy, and a functional without exact exchange tends to spread it. So such a vacancy's empty levels may lie much deeper in the gap, and nothing here shows that it is a shallow acceptor.", "A learned potential (PET-OMat) gave DFT its first guess, and found no other low minimum by pushing the atoms around this vacancy. From the undistorted crystal, DFT reached the same energy. Three further starting structures for DFT, on one of the sites, had a new bond between two of the vacancy's anions. Those gave no clearly lower form. Further sites were relaxed only with that potential, which puts Gd3 and Gd1 higher, though it can misrank them.", "The remaining notes are on the crystal's structure and ground state.", "The ground state's band edges weren't searched for again with spin–orbit coupling, so its gap with that may be too wide.", "At its size, the gap in r²SCAN is typically 20 to 40% too narrow, by our tests, and can be under half the real one."]}, "run_times": {"this_property": ["The learned potential PET-OMat, relaxations of a supercell with a vacancy (83 atoms, 3 defect positions): 37 s on 16 vCPUs (AMD EPYC).", "r²SCAN relaxation in a fixed cell, 6 runs (8 k-points, spin-polarised): from 4.0 min (84 atoms, 5 steps) to 12 min (83 atoms, 14 steps) on 16 vCPUs (AMD EPYC), summing to 41 min.", "r²SCAN single point, 9 runs (spin-polarised): from 16 s (28 atoms, 24 k-points) to 17 min (83 atoms, 36 k-points) on 16 vCPUs (AMD EPYC), summing to 34 min.", "Together these used 20 vCPU-hours.", "Its runs, timed or not, include those on the perfect crystal, but not any shared ones behind its element's energy."]}}